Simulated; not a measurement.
{"formula": "Ca2Pt2ZnAl", "space_group": "Ibam", "property": "surface energy and work function", "of": {"face": "(0 1 0)", "termination": "Ca, with Pt at 1.00 Å beneath it as cut"}, "method": {"name": "r²SCAN on a slab", "program": "dft", "known_error": "In our r²SCAN tests, work functions were 0.2 eV too low on average and up to 0.7 (37 faces of 16 crystals), and five elements' mean surface energies within 21% of measurement; compounds' are untested."}, "notes": ["The surface stress is rough: in our test on one face of a metal, it went from 0.8 to 1.9 N/m with the mesh and the thickness.", "The cut breaks 22.4 Ca–Ca (3.66 to 3.67 Å) and 11.2 Ca–Pt (3.12 Å) bonds per nm², for the two new faces together.", "The slab is bare and stoichiometric. A learned potential (PET-OMat) chose its cut and starting positions, from which r²SCAN relaxed it. A reconstruction may have been missed, and no other thickness was tried.", "The values leave out spin–orbit coupling."], "values": {"surface_energy_J_per_m2": 0.6, "work_function_eV": 2.43, "tensile_surface_stress_averaged_over_directions_N_per_m": 1.2, "outer_atoms_move_out_from_slab_middle_A": {"Ca": -0.03}}, "structure": {"cell": {"a": 5.958, "b": 13.931, "c": 5.998}, "sites": [["Ca", "8j", 0.2424, 0.174, 0], ["Pt", "8j", 0.2371, 0.3979, 0], ["Zn", "4a", 0, 0, 0.25], ["Al", "4b", 0.5, 0, 0.25]], "relaxed_in": "r²SCAN", "starting_structure": "a calculated one from the Alexandria database", "slab": {"atoms": 24, "thickness_A": 13.9, "surface_cell": {"a": 5.96, "b": 6.0, "gamma": 90.0}}}, "ground_state": {"method": "r²SCAN", "program": "dft", "energy_above_hull_meV_per_atom": 29, "magnetic_order": "none"}, "run_times": {"this_property": ["The learned potential PET-OMat, first guess at the structure, which DFT may not use (12 atoms): 13 s on 4 vCPUs (AMD EPYC).", "The learned potential PET-OMat, screening and relaxations of candidate slabs, 3 runs (at most 112 atoms): from 31 s (1 face) to 3.5 min (13 faces) on 16 vCPUs, summing to 4.9 min.", "r²SCAN relaxation in a fixed cell, 4 runs (cell with vacuum): from 41 s (24 atoms, 49 k-points, 4 steps) to 2.6 min (48 atoms, 20 k-points, 5 steps) on 16 vCPUs (Intel Xeon), summing to 6.1 min.", "r²SCAN single point, 8 runs: from 31 s (12 atoms, 10×10×10 k-mesh) to 2.9 min (48 atoms, 35 k-points, cell with vacuum) on 16 vCPUs (Intel Xeon), summing to 11 min.", "Together these used 5.8 vCPU-hours.", "These runs were for 4 cuts of its faces together."]}}